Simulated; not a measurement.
{"formula": "Mg2Rh5Si3", "space_group": "Cmc2_1", "property": "plasma frequency and Fermi velocity", "method": {"name": "r²SCAN", "program": "The DFT code and BoltzTraP2 26.3.1", "known_error": "In our tests on 28 metals, its plasma frequencies missed the measured ones by 13% in the median and were mostly too high, most of all in the magnets Fe and FeSn, at 1.7 and 2.6 times the measured."}, "notes": ["BoltzTraP2 interpolated the bands from 351 irreducible k-points. The sums over the Fermi surface are at 300 K, without spin–orbit coupling. The plasma frequency is Drude's, unscreened. All electrons are taken to have one mean free path λ, which isn't calculated. Correlations that make electrons heavier are left out."], "structure": {"cell": {"a": 3.948, "b": 24.108, "c": 5.979}, "sites": [["Mg", "4a", 0, 0.015, 0], ["Mg", "4a", 0, 0.3302, 0.028], ["Rh", "4a", 0, 0.0954, 0.3654], ["Rh", "4a", 0, 0.204, 0.8131], ["Rh", "4a", 0, 0.2076, 0.2655], ["Rh", "4a", 0, 0.3717, 0.529], ["Rh", "4a", 0, 0.449, 0.1764], ["Si", "4a", 0, 0.1073, 0.7713], ["Si", "4a", 0, 0.2748, 0.5421], ["Si", "4a", 0, 0.4532, 0.7843]], "relaxed_in": "r²SCAN", "starting_structure": "a calculated one from the Alexandria database"}, "values": {"plasma_frequency_eV": 2.78, "rms_fermi_velocity_1e5_m_per_s": 3.12, "resistivity_times_mean_free_path_1e-16_ohm_m2": 22.6, "lowest_plasma_frequency_eV": 2.24, "highest_plasma_frequency_eV": 3.06, "resistivity_times_mean_free_path_along_best_axis_1e-16_ohm_m2": 18.6, "resistivity_times_mean_free_path_along_worst_axis_1e-16_ohm_m2": 33.3}, "ground_state": {"method": "r²SCAN", "program": "dft", "energy_above_hull_meV_per_atom": 49, "magnetic_order": "none"}, "notes_on_the_results": {"notes": ["The plasma frequency is 3.06 eV along c, 2.96 along a and 2.24 along b, with a root mean square of 2.78. On their own k-mesh, these sums have 0.43 states per eV and atom at the Fermi level.", "The resistivity times λ is 18.6 × 10⁻¹⁶ Ω m² along c, 20.4 along a and 33.3 along b, with a harmonic mean of 22.6."]}, "run_times": {"this_property": ["r²SCAN single point with band energies, 5 runs (20 atoms, 160 k-points): from 20 s (bands at 68 k-points) to 3.9 min (bands at 320 k-points) on 16 vCPUs, summing to 6.8 min.", "BoltzTraP2, band interpolation and Boltzmann transport, 3 runs (20 atoms): from 3 s (8 bands, 68 irreducible k-points) to 3 s (9 bands, 351 irreducible k-points) on 4 vCPUs (Intel Xeon), summing to 9 s.", "Together these used 1.8 vCPU-hours."]}}